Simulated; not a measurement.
{"formula": "Na3Eu(CO3)3", "space_group": "Ama2", "property": "magnetic ground state among collinear orders", "method": {"name": "r²SCAN", "program": "dft", "known_error": "On compounds whose moments are Eu's in our tests, it told rightly whether a magnet has a net moment or is an antiferromagnet in 40 of 65, gave a net moment to 25 of the 51 antiferromagnets, and gave moments to all 6 that have no magnetic order. Its competing phases and elements may have used one too. Put on one zero, their energies agreed within 0.13 meV per atom in nine of ten, but about one magnetic run in fifty ended in another state."}, "notes": ["The moments are spins alone, and a site's is that within a sphere whose radius is about 0.4 of its atom's shortest bond.", "r²SCAN puts Eu's filled 4f levels too high, which narrows the gap of a compound of divalent Eu or closes it, and its volume can be 5% too small. It also binds trivalent Eu too weakly, by about 0.6 eV for each Eu atom beyond its usual error, in our test against measurement.", "Beside the open 4f shell of trivalent Ce, Eu or Yb, the gap in r²SCAN usually opens at the 4f levels, and was 4 to 8 times too narrow in our tests on five oxides."], "caution": "Some of these results are doubtful; see the notes after them.", "values": {"magnetic_order": "ferromagnetic", "kind_of_order_is_decided_in_this_method": false, "net_moment_μB_per_formula_unit": 6.0, "magnetisation_T": 0.36, "site_moments_μB": {"Eu": 6.05}, "list_of_orders_from_another_structure_or_filling": [{"order": "spins opposed in half of the Eu–Eu pairs at 6.15 Å, none at 6.54 Å and half at 7.06 Å", "energy_meV_per_magnetic_atom": -37}, {"order": "spins opposed in half of the Eu–Eu pairs at 6.15 Å, all at 6.54 Å and half at 7.06 Å", "energy_meV_per_magnetic_atom": -36}, {"order": "spins opposed in half of the Eu–Eu pairs at 6.15 Å, half at 6.54 Å and half at 7.06 Å", "energy_meV_per_magnetic_atom": -35}, {"order": "parallel spins", "energy_meV_per_magnetic_atom": 0}, {"order": "spins opposed in all of the Eu–Eu pairs at 6.15 Å, none at 6.54 Å and all at 7.06 Å", "energy_meV_per_magnetic_atom": 2.3}]}, "structure": {"cell": {"a": 9.941, "b": 11.006, "c": 7.144}, "sites": [["Na", "4a", 0, 0, 0], ["Na", "4b", 0.25, 0.0164, 0.3189], ["Na", "4b", 0.25, 0.2936, 0.4327], ["Eu", "4b", 0.25, 0.2266, 0.9293], ["C", "4b", 0.25, 0.0105, 0.703], ["C", "8c", 0.0011, 0.2976, 0.7582], ["O", "4b", 0.25, 0.0076, 0.8858], ["O", "4b", 0.25, 0.1146, 0.6231], ["O", "4b", 0.25, 0.4118, 0.1094], ["O", "8c", 0.0098, 0.1984, 0.8507], ["O", "8c", 0.1101, 0.3584, 0.7273], ["O", "8c", 0.1127, 0.1624, 0.2011]], "relaxed_in": "r²SCAN", "starting_structure": "a measured one from the Crystallography Open Database"}, "ground_state": {"method": "r²SCAN", "program": "dft", "energy_above_hull_meV_per_atom": 0}, "notes_on_the_results": {"notes": ["By their coarse meshes of k-points, the list's energies can be several meV off.", "Its Eu has a moment of about 6 μB, which marks it as trivalent, or nearly so. The real trivalent ion has no moment in its ground state, since its orbital moment, which is left out here, cancels its spin. r²SCAN also puts its one empty majority-spin 4f level at or just above the Fermi level, which closes any real gap or makes it far too narrow.", "The magnetic order is undecided, since the lowest states are too close to rank with confidence. One of them has opposed spins and no net moment, and the values are for another.", "This is the lowest state found from nine collinear starts. The list's distances and energies, per Eu, are from rougher runs with fewer k-points, on the structure to which parallel spins first relaxed. With the two compared states relaxed and with the full k-points, the best other state lies 0.6 meV per Eu higher. The gap depends on the order: in r²SCAN and on the same k-points, another state, with opposed spins and no net moment, has a gap that is 0.06 eV wider. The list leaves out further states, from +2.7 up.", "Parallel spins gain 44 meV per Eu by a distortion that changes the crystal's symmetry, to which an opposed order led, and the comparison allows for that. Much of that gain may come from another filling of the f orbitals, and not from the atoms' moves.", "A distortion to a lower symmetry shifts atoms by up to 0.04 Å, which is averaged out in the structure that is given. Before that averaging, Eu has 9 O at 2.41 to 2.51 Å.", "The list is from before parallel spins gained 44 meV per Eu, so its differences hold much of that gain, and aren't couplings of the spins."]}}